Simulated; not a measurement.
{"reaction": "Sn(iBu)4 → Sn(iBu)3 + iBu", "what": "Loss of iBu from tetraisobutyltin as a radical, in the gas", "ligands": {"iBu": "isobutyl"}, "about": "Each species is calculated as one uncharged molecule in vacuum, in its lowest form found, whatever its form in a real solid, liquid or vapour. Molecules are chosen to fill series, and some have never been made.", "series": ["Loss of iBu from M(iBu)4 as a radical, in the gas", "Loss of X from SnX4 as a radical, in the gas", "Loss of iBu from Sn(iBu)Z3 as a radical, in the gas"], "method": {"program": "The DFT code, in Gaussian basis sets, with all electrons and scalar relativity (X2C).", "structures": "Shapes, conformers and spins were searched with the learned potential OrbMol-v2. The lowest few of each spin were then relaxed in PBE0-D3(BJ), which also gave the harmonic vibrations. That used x2c-TZVPPall on C and H, and the energies' basis on other atoms.", "energies": "Single points on those structures, each with a search for lower electronic states, in x2c-TZVPPall (quadruple zeta from K on) with added diffuse functions, and with no counterpoise correction. Open shells are unrestricted, and so is a singlet where that lowers it. Each species has the spin that is lowest in ωB97M-V, which is the main method. ωB97M(2) is a double hybrid.", "thermal_terms": "An ideal gas at 1 bar, of rigid rotors with PBE0-D3(BJ)'s unscaled harmonic vibrations. The entropy of modes under about 100 cm⁻¹ is damped by Grimme's formula. Only one conformer counts, so entropies and free energies of floppy molecules are rough. All the methods share these terms, and the spin–orbit shift.", "charges_and_bond_orders": "Intrinsic charges and spin populations come from the DFT code's own form of intrinsic atomic orbitals, and bond orders are Wiberg–Mayer indices in similar orbitals.", "spin_orbit_coupling": "Its shift is that of self-consistent two-component PBE0, in a triple-zeta basis with spin–orbit core potentials on heavy atoms. A light degenerate radical has its first-order lowering instead, and a free F, Cl or Br atom has its hydride's shift plus that lowering (an atom's from the DFT code's built-in PBE atom)."}, "check_against_measurements": "On 36 measured main-group bond enthalpies (nearly all to H, halogens or alkyls, and none of them to Ga or In), ωB97M-V is off by a mean of 10 kJ/mol (3.1%), and passes the marks that were set beforehand. Its changes between like molecules are 18% off, and 40 of the 40 clear ones have the right sign. The other methods' mean errors are PBE0-D3(BJ) 4.7% on 39, r²SCAN-D4 5.4% on 39, ωB97M(2) 3.3%, CCSD(T) 3.3% on 38. Cases that the two ωB97M functionals were probably fitted to don't count for those.", "check_of_the_search": "Of 139 random reactions that were searched again, with 2.5 times the effort and other random starts, 0 of 263 species and 2 of 32 saddles came out over 4 kJ/mol lower. The largest fall in a barrier was 41 kJ/mol (13%). The reaction enthalpies moved by a mean of 0.1 kJ/mol (0.04%). That leaves out 1 whose repeat hadn't ended.", "products_less_reactants": {"enthalpy_at_298_K_kJ_per_mol": {"ωB97M-V": 285.5, "PBE0-D3(BJ)": 270.2, "r²SCAN-D4": 250.0, "ωB97M(2)": 289.7}, "agreement": "The 4 values agree on its sign. They span 40 kJ/mol, or 14% of ωB97M-V's.", "its_parts_kJ_per_mol": {"ωB97M-V electronic energy": 298.9, "spin–orbit shift": -0.3, "PBE0-D3(BJ) zero-point energy": -14.9, "heating to 298 K": 1.8}, "PBE0-D3(BJ)_entropy_at_298_K_J_per_mol_K": 213, "ωB97M-V_Gibbs_energy_at_1_bar_kJ_per_mol": {"298 K": 222, "500 K": 177, "700 K": 131}, "D3(BJ)_dispersion's_part_of_PBE0's_value_kJ_per_mol": 22.8}, "the_broken_bond_in_PBE0-D3(BJ)": {"ligand": "iBu", "distances_Å": {"Sn–C": 2.166}, "bond_order": 0.86, "relaxed_force_constant_N_per_m": 198, "ligand's_intrinsic_charge_e": -0.26, "ligand's_Bader_charge_e": -0.38, "electronic_energy_to_part_the_unrelaxed_fragments_kJ_per_mol": 320, "their_relaxation_afterwards_kJ_per_mol": {"the rest": -3, "the ligand": -34}}, "ceilings_on_the_rate": {"method": "A rough ceiling, as no path was searched: the equilibrium constant, times the rate at which the two products would rejoin if every collision of hard spheres 5 Å across did so, and at most kT/h. A barrier to rejoining, a change of spin or the need to line up makes the real rate lower, perhaps by powers of ten. It's the forward rate alone, in the high-pressure limit, so a small molecule at a reactor's pressure can be far slower, and a surface far faster. The rates aren't checked against measurements, and an error of 10 kJ/mol changes one 8-fold at 300 °C. The methods share their entropies, whose error can be tenfold too, and isn't in the spread.", "200 °C": {"log10_of_the_rate_per_s": {"ωB97M-V": -10.4, "PBE0-D3(BJ)": -8.7, "r²SCAN-D4": -6.5, "ωB97M(2)": -10.9}, "spread_across_methods_in_powers_of_ten": 4.4, "in_ωB97M-V": {"set_by": "the products' parting", "ΔH_kJ_per_mol": 285, "log10_of_the_prefactor_of_exp(−ΔH/RT)_per_s": 21.0}}, "300 °C": {"log10_of_the_rate_per_s": {"ωB97M-V": -4.9, "PBE0-D3(BJ)": -3.5, "r²SCAN-D4": -1.6, "ωB97M(2)": -5.3}, "spread_across_methods_in_powers_of_ten": 3.6, "in_ωB97M-V": {"set_by": "the products' parting", "ΔH_kJ_per_mol": 284, "log10_of_the_prefactor_of_exp(−ΔH/RT)_per_s": 21.0}}, "400 °C": {"log10_of_the_rate_per_s": {"ωB97M-V": -1.0, "PBE0-D3(BJ)": 0.2, "r²SCAN-D4": 1.8, "ωB97M(2)": -1.3}, "spread_across_methods_in_powers_of_ten": 3.1, "in_ωB97M-V": {"set_by": "the products' parting", "ΔH_kJ_per_mol": 283, "log10_of_the_prefactor_of_exp(−ΔH/RT)_per_s": 21.0}}}, "species": [{"species": "Sn(iBu)4", "name": "tetraisobutyltin", "formula": "C16H36Sn", "spin": "singlet", "starts_relaxed": {"by the learned potential": 52, "by DFT, until clearly higher": 2}, "in_PBE0-D3(BJ)": {"bonds_to_the_centre": [{"ligand": "iBu", "count": 4, "distances_Å": {"Sn–C": 2.166}, "bond_order": 0.86, "relaxed_force_constant_N_per_m": 198, "ligand's_intrinsic_charge_e": -0.26}], "angles_degrees": {"C–Sn–C": [108, 109, 110]}, "centre's_charge_e": {"intrinsic": 1.05, "Bader": 1.54}, "dipole_moment_D": 0.16, "highest_filled_level_eV": -7.0, "orbital_gap_eV": 6.7, "zero_point_energy_kJ_per_mol": 1275.5, "entropy_at_298_K_J_per_mol_K": 703, "strongest_harmonic_infrared_bands_[cm⁻¹,km/mol]": [[1498, 69], [3032, 245], [3040, 87], [3104, 216], [3114, 342]], "atoms_Å": "Sn 0.000 0.000 0.000; C 1.643 2.158 2.200; C 0.311 1.600 2.678; C -0.295 2.508 3.741; C -0.661 1.393 1.521; H 2.332 2.311 3.033; H 2.132 1.493 1.484; H 1.498 3.124 1.707; H 0.503 0.626 3.146; H -0.499 3.499 3.325; H 0.380 2.636 4.592; H -1.238 2.105 4.115; H -0.863 2.352 1.031; H -1.623 1.027 1.892; C -3.363 -2.784 -1.137; C -2.233 -2.175 -0.316; C -2.686 -1.941 1.118; C -1.722 -0.891 -0.962; H -3.042 -2.985 -2.161; H -3.713 -3.723 -0.702; H -4.214 -2.099 -1.185; H -1.411 -2.900 -0.294; H -3.484 -1.193 1.151; H -1.870 -1.580 1.750; H -3.070 -2.858 1.568; H -2.520 -0.140 -0.978; H -1.448 -1.073 -2.006; C 3.159 -3.123 0.764; C 2.264 -2.155 -0.001; C 1.624 -2.856 -1.191; C 1.218 -1.536 0.920; H 3.649 -2.626 1.604; H 2.568 -3.951 1.167; H 3.934 -3.547 0.121; H 2.901 -1.351 -0.390; H 2.378 -3.296 -1.846; H 1.022 -2.170 -1.793; H 0.966 -3.662 -0.852; H 0.552 -2.317 1.304; H 1.702 -1.087 1.792; C 1.753 3.153 -2.707; C 0.783 2.475 -1.748; C -0.638 2.551 -2.287; C 1.205 1.036 -1.472; H 1.756 2.641 -3.674; H 1.480 4.197 -2.883; H 2.773 3.132 -2.318; H 0.812 3.029 -0.801; H -1.366 2.146 -1.579; H -0.926 3.581 -2.505; H -0.727 1.976 -3.214; H 1.173 0.456 -2.401; H 2.242 1.007 -1.125"}}, {"species": "Sn(iBu)3", "name": "triisobutyltin", "formula": "C12H27Sn", "spin": "doublet", "⟨S²⟩_in_ωB97M-V": 0.752, "starts_relaxed": {"by the learned potential": 48, "by DFT, until clearly higher": 2}, "in_PBE0-D3(BJ)": {"bonds_to_the_centre": [{"ligand": "iBu", "count": 3, "distances_Å": {"Sn–C": 2.188}, "bond_order": 0.88, "relaxed_force_constant_N_per_m": 176, "ligand's_intrinsic_charge_e": -0.24}], "angles_degrees": {"C–Sn–C": [106, 108, 109]}, "centre's_charge_e": {"intrinsic": 0.72, "Bader": 1.08}, "centre's_intrinsic_spin_population": 0.8, "dipole_moment_D": 0.69, "highest_filled_level_eV": -5.06, "orbital_gap_eV": 2.8, "zero_point_energy_kJ_per_mol": 954.3, "entropy_at_298_K_J_per_mol_K": 602, "strongest_harmonic_infrared_bands_[cm⁻¹,km/mol]": [[1497, 58], [3031, 150], [3102, 168], [3111, 84], [3116, 186]], "atoms_Å": "Sn 0.000 0.000 0.000; C 1.296 2.334 -2.313; C 2.167 1.997 -1.112; C 3.177 3.110 -0.857; C 1.328 1.734 0.131; H 0.602 1.523 -2.550; H 1.901 2.526 -3.202; H 0.699 3.229 -2.115; H 2.731 1.087 -1.349; H 3.831 2.865 -0.018; H 2.664 4.045 -0.618; H 3.805 3.287 -1.735; H 1.966 1.544 1.001; H 0.722 2.612 0.372; C -0.717 1.270 3.221; C -1.134 -0.171 2.974; C -2.582 -0.244 2.514; C -0.198 -0.875 2.000; H -1.338 1.736 3.989; H 0.325 1.336 3.543; H -0.820 1.866 2.309; H -1.068 -0.701 3.934; H -2.711 0.286 1.565; H -3.254 0.211 3.245; H -2.899 -1.278 2.361; H 0.824 -0.895 2.396; H -0.505 -1.914 1.853; C 2.436 -3.561 -1.369; C 1.952 -2.425 -0.475; C 3.137 -1.634 0.059; C 0.962 -1.535 -1.225; H 2.965 -3.163 -2.239; H 3.121 -4.225 -0.835; H 1.599 -4.160 -1.734; H 1.434 -2.875 0.381; H 3.834 -2.281 0.597; H 3.686 -1.164 -0.762; H 2.826 -0.841 0.744; H 0.163 -2.140 -1.659; H 1.462 -1.030 -2.058"}}, {"species": "iBu", "name": "isobutyl radical", "formula": "C4H9", "smiles": "[CH2]C(C)C", "spin": "doublet", "⟨S²⟩_in_ωB97M-V": 0.753}], "run_times": ["search over shapes, conformers and spins, with the learned potential OrbMol-v2, 3 runs (13 to 53 atoms): 25 to 967 s each on 4 vCPUs (AMD EPYC).", "PBE0-D3(BJ) relaxations and vibrations, in the DFT code (53 atoms): 601 s on 32 vCPUs (AMD EPYC).", "single points in four functionals, with PBE0's charges and bond orders, in the DFT code (53 atoms): 302 s on 32 vCPUs (AMD EPYC).", "PBE0-D3(BJ) relaxations and vibrations, in the DFT code (40 atoms): 967 s on 16 vCPUs (AMD EPYC).", "single points in four functionals, with PBE0's charges and bond orders, in the DFT code (40 atoms): 216 s on 16 vCPUs (AMD EPYC).", "PBE0-D3(BJ) relaxations and vibrations, in the DFT code (13 atoms): 43 s on 4 vCPUs (AMD EPYC).", "single points in four functionals, with PBE0's charges and bond orders, in the DFT code (13 atoms): 35 s on 4 vCPUs (AMD EPYC).", "PBE0 single points without and with spin–orbit coupling, in the DFT code, 2 runs (40 to 53 atoms): 35 to 158 s each on 16 vCPUs (AMD EPYC).", "PBE0 single points without and with spin–orbit coupling, in the DFT code (13 atoms): 27 s on 4 vCPUs (AMD EPYC).", "PBE0-D3(BJ) single points of the two unrelaxed fragments, in the DFT code (40 atoms): 19 s on 16 vCPUs (AMD EPYC)."]}